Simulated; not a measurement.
{"series": "Tl on Si in Si₃Ge", "what_changes": "the dopant's concentration, and with it the shape of its ordered array", "about": "These values are gathered from the members' own records, and the series may have further members that aren't given here. A pair of members is compared in the methods that have both. The methods disagree on it if two put it in opposite orders, each by more than any stated margin, and it's otherwise too close to tell if one is within that margin. Signs are counted likewise. A percentage is null where the mean size is within the margin. Agreement between methods doesn't show that they're right.", "quantities": [{"quantity": "free electrons for each dopant, with holes negative", "methods_and_checks": ["Plane-wave PAW calculations in VASP 6.6.1 (our patched build) of ordered supercells with the undoped lattice, on r²SCAN's structures (with rVV10 in a layered host), with no spin–orbit coupling. Our own script unfolds their bands onto the host's."], "members": [{"member": "1.04% of the Si sites (3.8×10²⁰ cm⁻³)", "note": "It takes the site Si 2g, beside 2 Si and 2 Ge. Another site or form lies close, and the other methods might prefer it. In LAK its carriers are neither clearly free nor clearly bound. In LAK a band edge isn't well defined. In r²SCAN and TASK it mixes so much with the band that its mass is rough.", "r²SCAN": -1.0, "TASK": -1.0}, {"member": "2.08% of the Si sites (7.5×10²⁰ cm⁻³)", "note": "It takes the site Si 2g, beside 2 Si and 2 Ge. Another site or form lies close, and the other methods might prefer it. In HSE06, r²SCAN, TASK and LAK it mixes so much with the band that its mass is rough.", "HSE06": -1.0, "r²SCAN": -1.0, "TASK": -1.0, "LAK": -1.0}, {"member": "4.17% of the Si sites (1.5×10²¹ cm⁻³)", "note": "It takes the site Si 2g, beside 2 Si and 2 Ge. Another site or form lies close, and the other methods might prefer it. In HSE06, r²SCAN, TASK and LAK its effect on the Fermi level is uncertain. In HSE06, r²SCAN, TASK and LAK it mixes so much with the band that its mass is rough.", "HSE06": -1.0, "r²SCAN": -1.0, "TASK": -1.0, "LAK": -1.0}], "agreement": {"margin": 0.15, "all methods": {"on_each_member's_sign": {"agree": 3, "disagree": 0}, "on_each_pair's_order": {"agree": 0, "disagree": 0, "too_close_to_tell": 3}}, "TASK against r²SCAN": {"on_each_member's_sign": {"agree": 3, "disagree": 0}, "on_each_pair's_order": {"agree": 0, "disagree": 0, "too_close_to_tell": 3}, "mean_difference": 0.0, "mean_absolute_difference_as_percent_of_the_mean_size": 0.0, "mean_absolute_difference_in_changes_between_members_as_percent_of_their_mean_size": null}, "HSE06 against r²SCAN": {"on_each_member's_sign": {"agree": 2, "disagree": 0}, "on_each_pair's_order": {"agree": 0, "disagree": 0, "too_close_to_tell": 1}, "mean_difference": 0.0, "mean_absolute_difference_as_percent_of_the_mean_size": 0.0, "mean_absolute_difference_in_changes_between_members_as_percent_of_their_mean_size": null}, "LAK against r²SCAN": {"on_each_member's_sign": {"agree": 2, "disagree": 0}, "on_each_pair's_order": {"agree": 0, "disagree": 0, "too_close_to_tell": 1}, "mean_difference": 0.0, "mean_absolute_difference_as_percent_of_the_mean_size": 0.0, "mean_absolute_difference_in_changes_between_members_as_percent_of_their_mean_size": null}}}, {"quantity": "the change in the gap between the host's band edges, at the undoped lattice, in eV", "methods_and_checks": ["Plane-wave PAW calculations in VASP 6.6.1 (our patched build) of ordered supercells with the undoped lattice, on r²SCAN's structures (with rVV10 in a layered host), with no spin–orbit coupling. Our own script unfolds their bands onto the host's. None of these functionals has the carriers' dynamical screening, which narrows a real doped crystal's gap, and only the hybrid has part of their exchange. The gap's narrowing by carriers missed our check: for Si in β-Ga₂O₃ and Zn in GaAs, HSE06 gave only about 12% of that inferred from measurements, and the meta-GGAs about 5%. For 11 isovalent dopants in tetrahedral hosts and In₂O₃, HSE06's change of gap, with the lattice free, always had the measured sign, and a median error of 0.02 eV, or 18% (15 to 34% in the meta-GGAs). It missed our check on the differences between one host's dopants. The array's shape matters. For 147 dopants in two shapes of cell, scaled to one concentration, r²SCAN's change of gap differed by a median of 0.012 eV (28% of it), and for one in ten by over 0.04 eV, or more than its own size. The edges are the host's own, at Γ and at M, and each is the mean of any states that the dopant splits, at one k-point of the cell. Its own states, a split-off one or another valley may lie further into the gap."], "members": [{"member": "1.04% of the Si sites (3.8×10²⁰ cm⁻³)", "note": "It takes the site Si 2g, beside 2 Si and 2 Ge. Another site or form lies close, and the other methods might prefer it. In LAK its carriers are neither clearly free nor clearly bound. In LAK a band edge isn't well defined. In r²SCAN and TASK it mixes so much with the band that its mass is rough.", "r²SCAN": -0.137, "TASK": -0.145}, {"member": "2.08% of the Si sites (7.5×10²⁰ cm⁻³)", "note": "It takes the site Si 2g, beside 2 Si and 2 Ge. Another site or form lies close, and the other methods might prefer it. In HSE06, r²SCAN, TASK and LAK it mixes so much with the band that its mass is rough.", "HSE06": -0.19, "r²SCAN": -0.135, "TASK": -0.15, "LAK": -0.172}, {"member": "4.17% of the Si sites (1.5×10²¹ cm⁻³)", "note": "It takes the site Si 2g, beside 2 Si and 2 Ge. Another site or form lies close, and the other methods might prefer it. In HSE06, r²SCAN, TASK and LAK its effect on the Fermi level is uncertain. In HSE06, r²SCAN, TASK and LAK it mixes so much with the band that its mass is rough.", "HSE06": -0.275, "r²SCAN": -0.23, "TASK": -0.253, "LAK": -0.291}], "agreement": {"margin": 0.01, "all methods": {"on_each_member's_sign": {"agree": 3, "disagree": 0}, "on_each_pair's_order": {"agree": 2, "disagree": 0, "too_close_to_tell": 1}}, "TASK against r²SCAN": {"on_each_member's_sign": {"agree": 3, "disagree": 0}, "on_each_pair's_order": {"agree": 2, "disagree": 0, "too_close_to_tell": 1}, "mean_difference": -0.0153, "mean_absolute_difference_as_percent_of_the_mean_size": 9.2, "mean_absolute_difference_in_changes_between_members_as_percent_of_their_mean_size": 15.8}, "HSE06 against r²SCAN": {"on_each_member's_sign": {"agree": 2, "disagree": 0}, "on_each_pair's_order": {"agree": 1, "disagree": 0}, "mean_difference": -0.05, "mean_absolute_difference_as_percent_of_the_mean_size": 27.4, "mean_absolute_difference_in_changes_between_members_as_percent_of_their_mean_size": 10.5}, "LAK against r²SCAN": {"on_each_member's_sign": {"agree": 2, "disagree": 0}, "on_each_pair's_order": {"agree": 1, "disagree": 0}, "mean_difference": -0.049, "mean_absolute_difference_as_percent_of_the_mean_size": 26.8, "mean_absolute_difference_in_changes_between_members_as_percent_of_their_mean_size": 25.3}}}, {"quantity": "the change in the gap once the lattice is free, in eV", "methods_and_checks": ["Plane-wave PAW calculations in VASP 6.6.1 (our patched build) of ordered supercells with the undoped lattice, on r²SCAN's structures (with rVV10 in a layered host), with no spin–orbit coupling. Our own script unfolds their bands onto the host's. None of these functionals has the carriers' dynamical screening, which narrows a real doped crystal's gap, and only the hybrid has part of their exchange. The gap's narrowing by carriers missed our check: for Si in β-Ga₂O₃ and Zn in GaAs, HSE06 gave only about 12% of that inferred from measurements, and the meta-GGAs about 5%. For 11 isovalent dopants in tetrahedral hosts and In₂O₃, HSE06's change of gap, with the lattice free, always had the measured sign, and a median error of 0.02 eV, or 18% (15 to 34% in the meta-GGAs). It missed our check on the differences between one host's dopants. The array's shape matters. For 147 dopants in two shapes of cell, scaled to one concentration, r²SCAN's change of gap differed by a median of 0.012 eV (28% of it), and for one in ten by over 0.04 eV, or more than its own size. The edges are the host's own, at Γ and at M, and each is the mean of any states that the dopant splits, at one k-point of the cell. Its own states, a split-off one or another valley may lie further into the gap. To that is added the undoped host's change of gap, in r²SCAN, under the strain that would free the doped cell."], "members": [{"member": "1.04% of the Si sites (3.8×10²⁰ cm⁻³)", "note": "It takes the site Si 2g, beside 2 Si and 2 Ge. Another site or form lies close, and the other methods might prefer it. In LAK its carriers are neither clearly free nor clearly bound. In LAK a band edge isn't well defined. In r²SCAN and TASK it mixes so much with the band that its mass is rough.", "r²SCAN": -0.13, "TASK": -0.138}, {"member": "2.08% of the Si sites (7.5×10²⁰ cm⁻³)", "note": "It takes the site Si 2g, beside 2 Si and 2 Ge. Another site or form lies close, and the other methods might prefer it. In HSE06, r²SCAN, TASK and LAK it mixes so much with the band that its mass is rough.", "HSE06": -0.182, "r²SCAN": -0.126, "TASK": -0.141, "LAK": -0.163}, {"member": "4.17% of the Si sites (1.5×10²¹ cm⁻³)", "note": "It takes the site Si 2g, beside 2 Si and 2 Ge. Another site or form lies close, and the other methods might prefer it. In HSE06, r²SCAN, TASK and LAK its effect on the Fermi level is uncertain. In HSE06, r²SCAN, TASK and LAK it mixes so much with the band that its mass is rough.", "HSE06": -0.238, "r²SCAN": -0.193, "TASK": -0.216, "LAK": -0.254}], "agreement": {"margin": 0.01, "all methods": {"on_each_member's_sign": {"agree": 3, "disagree": 0}, "on_each_pair's_order": {"agree": 2, "disagree": 0, "too_close_to_tell": 1}}, "TASK against r²SCAN": {"on_each_member's_sign": {"agree": 3, "disagree": 0}, "on_each_pair's_order": {"agree": 2, "disagree": 0, "too_close_to_tell": 1}, "mean_difference": -0.0153, "mean_absolute_difference_as_percent_of_the_mean_size": 10.2, "mean_absolute_difference_in_changes_between_members_as_percent_of_their_mean_size": 22.4}, "HSE06 against r²SCAN": {"on_each_member's_sign": {"agree": 2, "disagree": 0}, "on_each_pair's_order": {"agree": 1, "disagree": 0}, "mean_difference": -0.0505, "mean_absolute_difference_as_percent_of_the_mean_size": 31.7, "mean_absolute_difference_in_changes_between_members_as_percent_of_their_mean_size": 16.4}, "LAK against r²SCAN": {"on_each_member's_sign": {"agree": 2, "disagree": 0}, "on_each_pair's_order": {"agree": 1, "disagree": 0}, "mean_difference": -0.049, "mean_absolute_difference_as_percent_of_the_mean_size": 30.7, "mean_absolute_difference_in_changes_between_members_as_percent_of_their_mean_size": 35.8}}}, {"quantity": "the Fermi level's depth into the valence band, in eV", "methods_and_checks": ["Plane-wave PAW calculations in VASP 6.6.1 (our patched build) of ordered supercells with the undoped lattice, on r²SCAN's structures (with rVV10 in a layered host), with no spin–orbit coupling. Our own script unfolds their bands onto the host's. The rise of the absorption edge, or of the Fermi level over the valence edge, missed our check: for 10 donors in oxides and GaN, HSE06's was always above the measured one, by a median of 0.24 eV, or 82%, and the meta-GGAs' by 0.23 to 0.29 eV. It had the right order in 39 of the 41 pairs of one lab's samples that differ by over 0.05 eV. Between two shapes of cell, for 120 donors and acceptors in r²SCAN, the dopant's effect on the Fermi level differed by a median of 0.006 eV (2% of its depth), and for one in ten by over 0.04 eV (9%). Its effect on the mass differed by under 4% of the mass for nine in ten."], "members": [{"member": "1.04% of the Si sites (3.8×10²⁰ cm⁻³)", "note": "It takes the site Si 2g, beside 2 Si and 2 Ge. Another site or form lies close, and the other methods might prefer it. In LAK its carriers are neither clearly free nor clearly bound. In LAK a band edge isn't well defined. In r²SCAN and TASK it mixes so much with the band that its mass is rough.", "r²SCAN": 0.159, "TASK": 0.175}, {"member": "2.08% of the Si sites (7.5×10²⁰ cm⁻³)", "note": "It takes the site Si 2g, beside 2 Si and 2 Ge. Another site or form lies close, and the other methods might prefer it. In HSE06, r²SCAN, TASK and LAK it mixes so much with the band that its mass is rough.", "HSE06": 0.215, "r²SCAN": 0.224, "TASK": 0.25, "LAK": 0.196}, {"member": "4.17% of the Si sites (1.5×10²¹ cm⁻³)", "note": "It takes the site Si 2g, beside 2 Si and 2 Ge. Another site or form lies close, and the other methods might prefer it. In HSE06, r²SCAN, TASK and LAK its effect on the Fermi level is uncertain. In HSE06, r²SCAN, TASK and LAK it mixes so much with the band that its mass is rough.", "HSE06": 0.389, "r²SCAN": 0.393, "TASK": 0.435, "LAK": 0.379}], "agreement": {"margin": 0.03, "all methods": {"on_each_member's_sign": {"agree": 3, "disagree": 0}, "on_each_pair's_order": {"agree": 3, "disagree": 0}}, "TASK against r²SCAN": {"on_each_member's_sign": {"agree": 3, "disagree": 0}, "on_each_pair's_order": {"agree": 3, "disagree": 0}, "mean_difference": 0.028, "mean_absolute_difference_as_percent_of_the_mean_size": 10.8, "mean_absolute_difference_in_changes_between_members_as_percent_of_their_mean_size": 11.1}, "HSE06 against r²SCAN": {"on_each_member's_sign": {"agree": 2, "disagree": 0}, "on_each_pair's_order": {"agree": 1, "disagree": 0}, "mean_difference": -0.0065, "mean_absolute_difference_as_percent_of_the_mean_size": 2.1, "mean_absolute_difference_in_changes_between_members_as_percent_of_their_mean_size": 3.0}, "LAK against r²SCAN": {"on_each_member's_sign": {"agree": 2, "disagree": 0}, "on_each_pair's_order": {"agree": 1, "disagree": 0}, "mean_difference": -0.021, "mean_absolute_difference_as_percent_of_the_mean_size": 6.8, "mean_absolute_difference_in_changes_between_members_as_percent_of_their_mean_size": 8.3}}}, {"quantity": "the holes' optical mass, in free electron masses", "methods_and_checks": ["Plane-wave PAW calculations in VASP 6.6.1 (our patched build) of ordered supercells with the undoped lattice, on r²SCAN's structures (with rVV10 in a layered host), with no spin–orbit coupling. Our own script unfolds their bands onto the host's. The masses missed our check against measured plasma energies: for 10 pairs of host and dopant, HSE06's median error was 32%, and the meta-GGAs' 19 to 34%. In HSE06, Mo in In₂O₃ got no mass, and counts as a miss. P in Ge was within 1%, Sn in In₂O₃ about 10% too light, C in GaAs 45% too heavy, and Nb in SrTiO₃ 65% too light. Two labs' masses for Al in ZnO themselves differ by a factor of 1.8. Between two shapes of cell, for 120 donors and acceptors in r²SCAN, the dopant's effect on the Fermi level differed by a median of 0.006 eV (2% of its depth), and for one in ten by over 0.04 eV (9%). Its effect on the mass differed by under 4% of the mass for nine in ten."], "members": [{"member": "1.04% of the Si sites (3.8×10²⁰ cm⁻³)", "note": "It takes the site Si 2g, beside 2 Si and 2 Ge. Another site or form lies close, and the other methods might prefer it. In LAK its carriers are neither clearly free nor clearly bound. In LAK a band edge isn't well defined. In r²SCAN and TASK it mixes so much with the band that its mass is rough.", "r²SCAN": 0.358, "TASK": 0.328}, {"member": "2.08% of the Si sites (7.5×10²⁰ cm⁻³)", "note": "It takes the site Si 2g, beside 2 Si and 2 Ge. Another site or form lies close, and the other methods might prefer it. In HSE06, r²SCAN, TASK and LAK it mixes so much with the band that its mass is rough.", "HSE06": 0.354, "r²SCAN": 0.361, "TASK": 0.331, "LAK": 0.379}, {"member": "4.17% of the Si sites (1.5×10²¹ cm⁻³)", "note": "It takes the site Si 2g, beside 2 Si and 2 Ge. Another site or form lies close, and the other methods might prefer it. In HSE06, r²SCAN, TASK and LAK its effect on the Fermi level is uncertain. In HSE06, r²SCAN, TASK and LAK it mixes so much with the band that its mass is rough.", "HSE06": 0.378, "r²SCAN": 0.381, "TASK": 0.35, "LAK": 0.4}], "agreement": {"margin": 0.03, "all methods": {"on_each_member's_sign": {"agree": 3, "disagree": 0}, "on_each_pair's_order": {"agree": 0, "disagree": 0, "too_close_to_tell": 3}}, "TASK against r²SCAN": {"on_each_member's_sign": {"agree": 3, "disagree": 0}, "on_each_pair's_order": {"agree": 0, "disagree": 0, "too_close_to_tell": 3}, "mean_difference": -0.0303, "mean_absolute_difference_as_percent_of_the_mean_size": 8.3, "mean_absolute_difference_in_changes_between_members_as_percent_of_their_mean_size": null}, "HSE06 against r²SCAN": {"on_each_member's_sign": {"agree": 2, "disagree": 0}, "on_each_pair's_order": {"agree": 0, "disagree": 0, "too_close_to_tell": 1}, "mean_difference": -0.005, "mean_absolute_difference_as_percent_of_the_mean_size": 1.3, "mean_absolute_difference_in_changes_between_members_as_percent_of_their_mean_size": null}, "LAK against r²SCAN": {"on_each_member's_sign": {"agree": 2, "disagree": 0}, "on_each_pair's_order": {"agree": 0, "disagree": 0, "too_close_to_tell": 1}, "mean_difference": 0.0185, "mean_absolute_difference_as_percent_of_the_mean_size": 5.0, "mean_absolute_difference_in_changes_between_members_as_percent_of_their_mean_size": null}}}, {"quantity": "the holes' optical mass over that of the undoped host's rigid bands with as many, less one, in %", "methods_and_checks": ["Plane-wave PAW calculations in VASP 6.6.1 (our patched build) of ordered supercells with the undoped lattice, on r²SCAN's structures (with rVV10 in a layered host), with no spin–orbit coupling. Our own script unfolds their bands onto the host's. Between two shapes of cell, for 120 donors and acceptors in r²SCAN, the dopant's effect on the Fermi level differed by a median of 0.006 eV (2% of its depth), and for one in ten by over 0.04 eV (9%). Its effect on the mass differed by under 4% of the mass for nine in ten."], "members": [{"member": "1.04% of the Si sites (3.8×10²⁰ cm⁻³)", "note": "It takes the site Si 2g, beside 2 Si and 2 Ge. Another site or form lies close, and the other methods might prefer it. In LAK its carriers are neither clearly free nor clearly bound. In LAK a band edge isn't well defined. In r²SCAN and TASK it mixes so much with the band that its mass is rough.", "r²SCAN": 12.0, "TASK": 13.0}, {"member": "2.08% of the Si sites (7.5×10²⁰ cm⁻³)", "note": "It takes the site Si 2g, beside 2 Si and 2 Ge. Another site or form lies close, and the other methods might prefer it. In HSE06, r²SCAN, TASK and LAK it mixes so much with the band that its mass is rough.", "HSE06": 3.0, "r²SCAN": 6.0, "TASK": 6.0, "LAK": 7.0}, {"member": "4.17% of the Si sites (1.5×10²¹ cm⁻³)", "note": "It takes the site Si 2g, beside 2 Si and 2 Ge. Another site or form lies close, and the other methods might prefer it. In HSE06, r²SCAN, TASK and LAK its effect on the Fermi level is uncertain. In HSE06, r²SCAN, TASK and LAK it mixes so much with the band that its mass is rough.", "HSE06": 2.0, "r²SCAN": 3.0, "TASK": 3.0, "LAK": 4.0}], "agreement": {"margin": 8.0, "all methods": {"on_each_member's_sign": {"agree": 1, "disagree": 0, "too_close_to_tell": 2}, "on_each_pair's_order": {"agree": 1, "disagree": 0, "too_close_to_tell": 2}}, "TASK against r²SCAN": {"on_each_member's_sign": {"agree": 1, "disagree": 0, "too_close_to_tell": 2}, "on_each_pair's_order": {"agree": 1, "disagree": 0, "too_close_to_tell": 2}, "mean_difference": 0.333, "mean_absolute_difference_as_percent_of_the_mean_size": null, "mean_absolute_difference_in_changes_between_members_as_percent_of_their_mean_size": null}, "HSE06 against r²SCAN": {"on_each_member's_sign": {"agree": 0, "disagree": 0, "too_close_to_tell": 2}, "on_each_pair's_order": {"agree": 0, "disagree": 0, "too_close_to_tell": 1}, "mean_difference": -2.0, "mean_absolute_difference_as_percent_of_the_mean_size": null, "mean_absolute_difference_in_changes_between_members_as_percent_of_their_mean_size": null}, "LAK against r²SCAN": {"on_each_member's_sign": {"agree": 0, "disagree": 0, "too_close_to_tell": 2}, "on_each_pair's_order": {"agree": 0, "disagree": 0, "too_close_to_tell": 1}, "mean_difference": 1.0, "mean_absolute_difference_as_percent_of_the_mean_size": null, "mean_absolute_difference_in_changes_between_members_as_percent_of_their_mean_size": null}}}, {"quantity": "the lattice's mean linear strain over the dopants' density, in Å³", "methods_and_checks": ["r²SCAN in VASP 6.6.1 (our patched build): the stress of an ordered supercell, relaxed at the undoped lattice, over the host's stiffness. Against measured lattices, for 17 dopants in Si, Ge, diamond, GaAs, GaSb and two oxides, the median error in the strain over the dopants' density was 0.25 Å³, or 9%, with every sign right, which passed our check. In those oxides, Nb's in SrTiO₃ was 1% too large, and Sn's in In₂O₃ 37% too small. It has no layered host."], "members": [{"member": "1.04% of the Si sites (3.8×10²⁰ cm⁻³)", "note": "It takes the site Si 2g, beside 2 Si and 2 Ge. Another site or form lies close, and the other methods might prefer it. In LAK its carriers are neither clearly free nor clearly bound. In LAK a band edge isn't well defined. In r²SCAN and TASK it mixes so much with the band that its mass is rough.", "r²SCAN": 4.38}, {"member": "2.08% of the Si sites (7.5×10²⁰ cm⁻³)", "note": "It takes the site Si 2g, beside 2 Si and 2 Ge. Another site or form lies close, and the other methods might prefer it. In HSE06, r²SCAN, TASK and LAK it mixes so much with the band that its mass is rough.", "r²SCAN": 4.28}, {"member": "4.17% of the Si sites (1.5×10²¹ cm⁻³)", "note": "It takes the site Si 2g, beside 2 Si and 2 Ge. Another site or form lies close, and the other methods might prefer it. In HSE06, r²SCAN, TASK and LAK its effect on the Fermi level is uncertain. In HSE06, r²SCAN, TASK and LAK it mixes so much with the band that its mass is rough.", "r²SCAN": 4.27}]}]}